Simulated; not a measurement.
{"formula": "BaRuO5", "space_group": "R-3c", "property": "large polarons", "method": {"name": "r²SCAN, by Fröhlich's model and Feynman's solution of it, from the band masses, the Born charges and the vibrations at Γ", "program": "dft", "known_error": "In our tests on six simple semiconductors and halides, the electrons' coupling lay within 20% of the value that follows from measurements in five (listed by Devreese, arXiv:cond-mat/0004497) and was half of it in CuCl (whose measured phonon we took from memory), and holes, edges of d or f bands and compounds of Pb, Bi or Po weren't tested."}, "notes": ["Masses are in electron masses, at the polar phonons' energy from each band edge, and α is the Fröhlich coupling. The model leaves out short-range forces, which can trap a carrier whatever its α.", "Here k is in the reciprocal vectors of the cell that is given.", "The remaining notes are on the crystal's structure and ground state.", "The gap in r²SCAN is typically 20 to 30% too narrow, by our tests."], "caution": "Some of these results are doubtful; see the notes after them.", "values": {"electron_frohlich_coupling": 4.75, "electron_polaron_binding_meV": 193, "electron_polaron_mass_m_e": 14, "hole_frohlich_coupling": 5.38, "hole_polaron_binding_meV": 227, "hole_polaron_mass_m_e": null, "mean_longitudinal_polar_phonon_meV": 38}, "structure": {"cell": {"a": 9.617, "c": 26.03}, "sites": [["Ba", "6b", 0, 0, 0], ["Ba", "12c", 0, 0, 0.1633], ["Ru", "18e", 0.355, 0, 0.25], ["O", "18e", 0.1723, 0, 0.25], ["O", "36f", 0.0036, 0.4444, 0.3092], ["O", "36f", 0.0843, 0.2016, 0.9173]], "relaxed_in": "r²SCAN", "starting_structure": "a calculated one from the Materials Project"}, "ground_state": {"method": "r²SCAN", "program": "dft", "energy_above_hull_meV_per_atom": 126, "magnetic_order": "none"}, "notes_on_the_results": {"notes": ["ε∞ is 4.34 and ε₀ is 10.4, and 1/ε∞ − 1/ε₀, as a mean over directions, is 0.133. The longitudinal polar modes that screen most lie between 16 and 103 meV. One mean stands for them only roughly.", "Electrons, at Γ: the conductivity mass is 3.9, and α uses ⟨√m⟩² = 3.1. Summed over the polar modes, α is 4.75, and with a mean phonon of 38 meV the length √(ħ/2mω) is 5.7 Å. The polaron is bound by 193 meV, and its mass is 14. So heavy a carrier, with so short a length, may really be a small polaron, which this model doesn't describe.", "Holes, at a point near k = (0.34, 0.33, 0): the conductivity mass is 3.3, and α uses ⟨√m⟩² = 4.1, over 2 bands. Summed over the polar modes, α is 5.38, and with a mean phonon of 39 meV the length √(ħ/2mω) is 4.9 Å. The polaron is bound by 227 meV, and its mass is 40. With the band's anisotropy, the coupling adds to the polaron's mass, to first order, as α = 7.49 would in a round band. The bands' mixing, which is left out, would make the polaron heavier. By direction and band, the masses run from about 1.7 to 120 or more, so one mass stands for them only roughly. The polaron's mass counts as no value, since at so strong a coupling it rises steeply with any error in α, and the carrier may trap itself.", "Each band within 0.12 eV of an edge is calculated out to 0.4 Å⁻¹ from it, and interpolated smoothly between the calculated directions. The conductivity mass is from the carriers' mean squared speed in those bands, by Boltzmann's weights. Their kT is set to two fifths of the phonons' energy, so that a parabolic band's current would be carried at that energy.", "For the coupling and the range of masses, a band is taken as a parabola in each direction, which understates α and the polaron's mass where it flattens further out. Where it doesn't reach the phonons' energy, the parabola is fitted where it comes nearest to that, and is rough. In the coupling, a split-off band counts by its Boltzmann factor at 300 K, or is left out if it's over 0.04 eV away and flat in some direction. A polaron's mass is the conductivity mass times the factor that Feynman's whole solution gives for the ellipsoid that best fits its band.", "With so narrow a calculated gap, ε∞ and a light band's mass can be far off, and the polarons' values with them."]}, "run_times": {"this_property": ["r²SCAN DFPT Γ-point phonons, permittivity and Born charges with their ground state (42 atoms, 50 k-points, further k-points of its own for the field's response): 4.5 min on 16 vCPUs (AMD EPYC).", "r²SCAN single point with band energies, 2 runs (42 atoms, 16 k-points): 47 s (bands at 56 k-points) and 94 s (bands at 393 k-points) on 16 vCPUs.", "r²SCAN single point with band energies (42 atoms, 16 k-points, bands at 1 k-point): 27 s on 4 vCPUs (Intel Xeon).", "Together these used 1.8 vCPU-hours."]}}